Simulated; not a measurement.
{"formula": "TlAgBiBr6", "space_group": "P-31c", "property": "orbital make-up of the electronic states", "method": {"name": "r²SCAN+rVV10, with Löwdin's projections of the states", "program": "our DFT code", "known_error": "In our tests on 61 crystals, our DFT code and VASP agreed within 0.05 eV on a centre and 1 point on a share nine times in ten, but another choice of orbitals often changes a share by 10 to 60% of itself, and typically moves a centre by 0.1 eV, or by 0.3 for an early metal's d and 0.7 for a metal's p."}, "notes": ["Our DFT code projects the states on free atoms' orbitals, made orthogonal by Löwdin's method, and our own script averages over energy, so counts and shares are approximate.", "A shell's centre is the mean energy of the middle 80% of its filled states, over all its element's atoms, and its marks are the means around their 10% and 90% points. Its count includes its share of the bonds, so a formally empty shell has one too.", "Energies are from the Fermi level, and states are counted down to −12 eV, or −17 for Tl 6s, Tl 6p, Bi 6s, Bi 6p and Br 4p. A shell may have gaps between its marks, so its centre is a mean and needn't be a level. Weight in a distant band can pull a mark far out, and the centre too.", "Densities of states are of both spins, and are converged to about 5%, except beside narrow peaks and in dips. Those at the Fermi level are averaged over about 0.1 eV, so beside a steep edge they take in its tail.", "The rest of the states lies in shells that aren't named, such as most elements' outer s, or in no orbital, as between the atoms. Most metals' empty p shells aren't projected on, so their neighbours' counts and shares take in part of that weight.", "These states are calculated without spin–orbit coupling, which would split Bi 6p, Br 4p and Tl 6p."], "caution": "The crystal's structure or ground state is in some doubt; see the notes after the results.", "values": {"filled_shells": {"Tl 6s": {"electrons_per_atom": 1.7, "centre_eV": -4.34, "lower_mark_eV": -6.1, "upper_mark_eV": -0.4}, "Tl 6p": {"electrons_per_atom": 1.1, "centre_eV": null, "lower_mark_eV": null, "upper_mark_eV": -1.5}, "Ag 4d": {"electrons_per_atom": 9.8, "centre_eV": -2.81, "lower_mark_eV": -3.9, "upper_mark_eV": -0.9}, "Bi 6s": {"electrons_per_atom": 2.0, "centre_eV": -10.14, "lower_mark_eV": -13.4, "upper_mark_eV": -3.8}, "Bi 6p": {"electrons_per_atom": 2.0, "centre_eV": null, "lower_mark_eV": null, "upper_mark_eV": -2.5}, "Br 4p": {"electrons_per_atom": 5.4, "centre_eV": -2.34, "lower_mark_eV": -4.2, "upper_mark_eV": -0.9}}, "states_at_the_fermi_level_per_eV_per_atom": 0.61, "mean_states_per_eV_per_atom_in_ranges_from_the_fermi_level": {"−1.5 to 0 eV": 0.82, "−0.3 to 0 eV": 0.34, "0 to 0.3 eV": 0.36, "0 to 1.5 eV": 0.075}, "shares_at_the_fermi_level_percent": {"Br 4p": 60, "Tl 6s": 23, "Ag 4d": 11, "Bi 6p": 2, "Bi 6s": 1, "Tl 6p": 1, "the rest": 3}, "states_at_the_fermi_level_per_eV_per_atom_of_its_element": {"Tl 6s": 1.25, "Tl 6p": 0.038, "Ag 4d": 0.62, "Bi 6s": 0.081, "Bi 6p": 0.097, "Br 4p": 0.55}}, "structure": {"cell": {"a": 7.135, "c": 13.326}, "sites": [["Tl", "2b", 0, 0, 0], ["Ag", "2c", "1/3", "2/3", 0.25], ["Bi", "2d", "2/3", "1/3", 0.25], ["Br", "12i", 0.0083, 0.3548, 0.1285]], "relaxed_in": "r²SCAN+rVV10", "starting_structure": "a calculated one from the Alexandria database"}, "ground_state": {"method": "r²SCAN+rVV10", "program": "our DFT code", "energy_above_hull_meV_per_atom": 54, "magnetic_order": "none"}, "notes_on_the_results": {"notes": ["Part of Tl 6p lies far down, among the s bands, which pull its lower mark down to −14.8 eV, and can pull its centre too, which comes out at −5.75 eV, so neither is given as a value.", "Part of Bi 6p lies far down, among the s bands, which pull its lower mark down to −13.1 eV, and can pull its centre too, which comes out at −4.61 eV, so neither is given as a value.", "Within 1.5 eV of the Fermi level the density of states, per eV and atom and averaged over about 0.1 eV, is highest (1.70) at −1.40 eV. Within 1.5 eV of the Fermi level it is lowest (0.000) at the upper end of that range.", "The remaining notes are on the crystal's structure and ground state.", "In our runs, under 1% of the halogen-rich crystals that began from a measured structure were metals without moments. So the real crystal may distort, split its valences or take moments, and have a gap, though HSE06 seldom opened one in such a metal's own structure."]}, "run_times": {"this_property": ["Our DFT code, r²SCAN+rVV10 single point with density of states (18 atoms, 108 k-points, 605-point k-mesh for the density of states): 21 s on 16 vCPUs (AMD EPYC)."]}}